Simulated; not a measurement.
{"formula": "Mg2TeS", "space_group": "I-42d", "property": "surface energy and band edges", "of": {"face": "(1 1 0)", "termination": "Mg, with TeS at 0.19 Å beneath it as cut"}, "method": {"name": "r²SCAN+rVV10 on a slab, with HSE06 for the band edges that are marked so", "program": "dft", "known_error": "In our tests on ten faces, ionisation energies were on average 0.4 eV off in HSE06 and 0.8 in r²SCAN, and up to 1.1 and 1.7 too low (MgO), and seven faces' affinities 0.3 and 0.4 eV off on average, and up to 0.9 and 1.2; the surface energy is untested."}, "notes": ["The cut breaks 3.9 Mg–S (2.47 Å) and 3.9 Mg–Te (2.77 Å) bonds per nm², for the two new faces together.", "The slab is bare and stoichiometric. A learned potential (PET-OMat) chose its cut and starting positions, from which r²SCAN+rVV10 relaxed it, with its middle held. A reconstruction may have been missed.", "The remaining notes are on the crystal's structure and ground state.", "The gap in r²SCAN+rVV10 is typically 20 to 30% too narrow, by our tests.", "With spin–orbit coupling a gap in r²SCAN+rVV10 is usually too narrow, so it needn't be nearer the real one than the gap without."], "caution": "The crystal's structure or ground state is in some doubt; see the notes after the results.", "structure": {"cell": {"a": 6.052, "c": 11.97}, "sites": [["Mg", "8d", 0.2935, 0.25, 0.125], ["Te", "4a", 0, 0, 0], ["S", "4b", 0, 0, 0.5]], "relaxed_in": "r²SCAN+rVV10", "starting_structure": "a calculated one from the Alexandria database", "slab": {"atoms": 40, "thickness_A": 21.4, "surface_cell": {"a": 7.36, "b": 7.36, "gamma": 108.9}}}, "values": {"surface_energy_J_per_m2": 0.59, "ionisation_energy_eV": 6.13, "electron_affinity_eV": 3.01, "ionisation_energy_hse06_eV": 6.39, "electron_affinity_hse06_eV": 2.98, "gap_at_face_eV": 3.11, "tensile_surface_stress_averaged_over_directions_N_per_m": 0.1, "outer_atoms_move_out_from_slab_middle_A": {"Mg": -0.48}}, "ground_state": {"method": "r²SCAN+rVV10", "program": "dft", "energy_above_hull_meV_per_atom": 55, "magnetic_order": "none"}, "notes_on_the_results": {"notes": ["The values leave out spin–orbit coupling, which takes the crystal's gap from 3.11 to 3.00 eV, and can move both band edges.", "The remaining notes are on the crystal's structure and ground state.", "Learned potentials relaxed some other structures of this formula and put them higher, and DFT didn't calculate them, so one may still be lower."]}, "run_times": {"this_property": ["The learned potential PET-OMat, first guess at the structure, which DFT may not use (8 atoms): 7 s on 4 vCPUs (Intel Xeon).", "The learned potential PET-OMat, screening and relaxations of candidate slabs, 4 runs (at most 128 atoms): from 32 s (1 face) to 5.5 min (13 faces) on 16 vCPUs, summing to 7.7 min.", "r²SCAN+rVV10 relaxation in a fixed cell (24 atoms, 9 k-points, cell with vacuum, 4 steps): 48 s on 4 vCPUs (Intel Xeon 6975P-C).", "r²SCAN+rVV10 single point, 2 runs: 23 s (8 atoms, 54 k-points) and 47 s (24 atoms, 9 k-points, cell with vacuum) on 4 vCPUs.", "r²SCAN+rVV10 relaxation in a fixed cell, 7 runs (cell with vacuum): from 16 s (24 atoms, 9 k-points, 5 steps) to 70 s (64 atoms, 6 k-points, 6 steps) on 16 vCPUs (AMD EPYC), summing to 4.9 min.", "r²SCAN+rVV10 single point, 9 runs (cell with vacuum): from 12 s (24 atoms, 16 k-points) to 47 s (64 atoms, 6 k-points) on 16 vCPUs (AMD EPYC), summing to 4.2 min.", "r²SCAN+rVV10 single point, 6 runs: from 12 s (8 atoms, 80 k-points) to 35 s (48 atoms, 2 k-points, cell with vacuum) on 4 vCPUs, summing to 2.2 min.", "r²SCAN+rVV10 single point with band energies, 4 runs (cell with vacuum): from 36 s (32 atoms, 16 k-points, bands at 16 k-points) to 1.9 min (64 atoms, 6 k-points, bands at 17 k-points) on 16 vCPUs (AMD EPYC), summing to 5.0 min.", "r²SCAN+rVV10 single point with band energies, 2 runs (8 atoms, bands at 1 k-point): 7 s (3×3×3 k-mesh) and 7 s (32 k-points) on 4 vCPUs (AMD EPYC).", "HSE06 single point with band energies (8 atoms, 3×3×3 k-mesh, bands at 2 k-points): 9 s on 16 vCPUs (AMD EPYC).", "HSE06 single point, 4 runs (cell with vacuum): from 27 s (24 atoms, 4 k-points) to 1.9 min (48 atoms, 4 k-points) on 16 vCPUs (AMD EPYC), summing to 3.9 min.", "Together these used 7.2 vCPU-hours.", "These runs were for 4 cuts of its faces together."]}}